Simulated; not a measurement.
{"material": "AgTaO₃/SrGeO₃ on SrTiO₃(001)", "family": "junctions of perovskite oxides", "design": {"substrate": "SrTiO3", "face": "001", "first": "AgTaO3", "second": "SrGeO3"}, "junction": "AgTaO₃/SrGeO₃ on SrTiO₃(001)", "structure": "perovskite", "substrate": "SrTiO₃", "face": "(001)", "method": {"program": "dft", "version": "0.2.0 for most permittivities and relaxations of superlattices", "settings": "PAW at 520 eV. Each layer is relaxed in r²SCAN as a strained bulk crystal. Its band edges are those of a dielectric-dependent hybrid, which is PBE0 with its share of exact exchange set once to the inverse of the layer's electronic permittivity in r²SCAN. r²SCAN adds the shifts from a finer k-mesh and from spin–orbit coupling. The potentials at the atoms of an r²SCAN superlattice line up the two layers, whose middles are held while the interfaces relax, and the barriers are the mean of its two interfaces'."}, "check_against_measurements": {"summary": "The barrier for holes was compared with five measured junctions (Schafranek et al., 2011; Treske et al., 2015; Baniecki et al., 2017; Kim et al., 2019; Hoffmann et al., 2026), which are too few for a verdict. Two of the five are photoemission values that their authors think 0.3 and 0.4 eV too small, and two more junctions were left out since laboratories disagree. Its mean error was 0.58 eV in a value, more than the measured values' mean size of 0.34 eV, and 0.43 eV in a change between two junctions, which beats predicting no change (0.73 eV) only through one of the five. Two barriers calculated as 1.1 eV were measured as 0.16 and 0.30 eV, and one calculated as −0.54 eV as 0.15 eV. HSE06, which hadn't been chosen beforehand, did better on the same five, with 0.37 eV in a value and 0.16 eV in a change. The barrier for electrons did worse than predicting no change, with a mean error of 1.2 eV on six junctions, whose values were derived from valence offsets and gaps, or from tunnelling fits that their authors call underestimates (Kim et al., 2017 and 2019; Cho et al., 2021). Alloys and the gaps are unchecked.", "properties": {"barrier for holes": {"bar": "missed, with too few cases, an error in a change of 0.43 eV, against a bar of 0.35 and 0.73 for predicting no change, and an error in a value of 0.58 eV, against a bar of 0.17", "least_change_taken_as_resolved": "0.75 eV"}}, "failed": {"barrier for electrons": "an error in a change of 0.83 eV, against a bar of 0.13 and 0.27 for predicting no change"}}, "warnings": "An alloy is one small ordered cell, the interfaces are undoped, and the atoms don't vibrate. Whether a layer could be grown, or would relax its strain, separate or take another structure, is untested. Each bulk layer keeps a centre of inversion, so a ferroelectric is calculated unpolarised. The superlattice's free planes can polarise. In five junctions with a titanate, barring their moves in the plane changed the r²SCAN line-up by up to 0.05 eV. Relaxed in the DFT code's r²SCAN, eleven alloys' lattice constants lay from 0.1% below to 0.8% above the interpolated ones, so an alloy's strains can be out by that much. Two B cations in equal amounts are in rock-salt order, whose gap may be far from a random alloy's. The layers share an AO plane at one interface and a BO₂ plane at the other, and the barriers are the mean of the two. Those planes leave no charge even where the cations' valences differ, so any electron gas is left out.", "definitions": "The barrier for electrons is the second layer's conduction edge less the first's, and that for holes is the first's valence edge less the second's. Of the four methods, the last is the result, and the only one that the check against measurements speaks of. The substrate only sets the lattice in the plane. Strain is positive under tension, against a lattice that in an alloy is interpolated linearly between calculated ones.", "barriers_from_the_first_layer_into_the_second_eV": {"r²SCAN": {"electrons": -1.39, "holes": -0.036}, "HSE06": {"electrons": -1.595, "holes": -0.011}, "dielectric-dependent hybrid": {"electrons": -1.511, "holes": 0.307}, "that hybrid with spin–orbit coupling": {"electrons": -1.493, "holes": 0.414}}, "calculated_alignment": "staggered (type II)", "layers": [{"material": "AgTaO₃", "is_an_ordered_model_of_an_alloy": false, "strains_along_the_cell_vectors_in_the_plane_percent": [-0.54, -0.54], "principal_strains_in_the_plane_percent": [-0.54, -0.54], "strain_along_the_growth_percent": 0.44, "mean_bonds_A": {"Ta–O": 1.987}, "mean_B_O_B_angles_degrees": {"in the plane": 159.7, "across the plane": 163.9}, "electronic_permittivity_r2scan": 5.94, "share_of_exact_exchange": 0.168, "orbitals_of_the_edges_r2scan": {"valence": {"O 2p": 0.431, "Ag 4d": 0.563}, "conduction": {"Ta 5d": 1.0}}, "gap_eV": {"r²SCAN": 2.304, "HSE06": 3.408, "dielectric-dependent hybrid": 3.41, "that hybrid with spin–orbit coupling": 3.285}, "structure_before_relaxing_A": {"symbols": ["O", "O", "O", "O", "O", "O", "O", "O", "O", "O", "O", "O", "Ta", "Ta", "Ta", "Ta", "Ag", "Ag", "Ag", "Ag"], "cell": [[5.524, 0.0, 0.0], [0.0, 5.524, 0.0], [0.0, 0.0, 7.879565]], "positions": [[1.2429, 1.5191, -0.197003], [4.0049, 1.2429, 0.197003], [1.5191, 4.2811, -0.197003], [4.2811, 4.0049, 0.197003], [0.276181, 0.0, 1.969891], [2.485819, 2.762, 1.969891], [1.5191, 1.2429, 4.136785], [4.2811, 1.5191, 3.74278], [1.2429, 4.0049, 4.136785], [4.0049, 4.2811, 3.74278], [-0.276181, 0.0, 5.909673], [3.038181, 2.762, 5.909673], [0.0, 0.0, 0.0], [2.762, 2.762, 0.0], [0.0, 0.0, 3.939782], [2.762, 2.762, 3.939782], [2.762, 0.0, 1.969891], [0.0, 2.762, 1.969891], [2.762, 0.0, 5.909673], [0.0, 2.762, 5.909673]]}, "structure_after_relaxing_A": {"symbols": ["O", "O", "O", "O", "O", "O", "O", "O", "O", "O", "O", "O", "Ta", "Ta", "Ta", "Ta", "Ag", "Ag", "Ag", "Ag"], "cell": [[5.524, 0.0, 0.0], [0.0, 5.524, 0.0], [0.0, 0.136939, 7.888269]], "positions": [[1.178247, 1.719462, 7.688302], [3.940247, 1.179477, 0.199967], [1.583753, 4.481462, 7.688302], [4.345753, 3.941477, 0.199967], [0.27963, 0.034235, 1.972067], [2.48237, 2.796235, 1.972067], [1.583753, 1.247947, 4.144102], [4.345753, 1.650993, 3.744168], [1.178247, 4.009947, 4.144102], [3.940247, 4.412993, 3.744168], [5.24437, 0.102704, 5.916202], [3.04163, 2.864704, 5.916202], [0.0, 0.0, 0.0], [2.762, 2.762, 0.0], [0.0, 0.06847, 3.944135], [2.762, 2.83047, 3.944135], [2.748372, 0.034235, 1.972067], [0.013628, 2.796235, 1.972067], [2.775628, 0.102704, 5.916202], [-0.013628, 2.864704, 5.916202]]}}, {"material": "SrGeO₃", "is_an_ordered_model_of_an_alloy": false, "strains_along_the_cell_vectors_in_the_plane_percent": [2.71, 2.71], "principal_strains_in_the_plane_percent": [2.71, 2.71], "strain_along_the_growth_percent": -1.91, "mean_bonds_A": {"Ge–O": 1.927}, "mean_B_O_B_angles_degrees": {"in the plane": 174.7, "across the plane": 171.5}, "electronic_permittivity_r2scan": 4.57, "share_of_exact_exchange": 0.219, "orbitals_of_the_edges_r2scan": {"valence": {"O 2p": 0.999}, "conduction": {"O 2s": 0.176, "O 2p": 0.274, "Ge 4s": 0.545}}, "gap_eV": {"r²SCAN": 0.878, "HSE06": 1.802, "dielectric-dependent hybrid": 2.205, "that hybrid with spin–orbit coupling": 2.206}, "structure_before_relaxing_A": {"symbols": ["O", "O", "O", "O", "O", "O", "O", "O", "O", "O", "O", "O", "Ge", "Ge", "Ge", "Ge", "Sr", "Sr", "Sr", "Sr"], "cell": [[5.524, 0.0, 0.0], [0.0, 5.524, 0.0], [0.0, 0.0, 7.484738]], "positions": [[1.2429, 1.5191, -0.18711], [4.0049, 1.2429, 0.18711], [1.5191, 4.2811, -0.18711], [4.2811, 4.0049, 0.18711], [0.276213, 0.0, 1.871184], [2.485787, 2.762, 1.871184], [1.2429, 1.5191, 3.929479], [4.0049, 1.2429, 3.555259], [1.5191, 4.2811, 3.929479], [4.2811, 4.0049, 3.555259], [-0.276213, 0.0, 5.613553], [3.038213, 2.762, 5.613553], [0.0, 0.0, 0.0], [2.762, 2.762, 0.0], [0.0, 0.0, 3.742369], [2.762, 2.762, 3.742369], [2.762, 0.0, 1.871184], [0.0, 2.762, 1.871184], [2.762, 0.0, 5.613553], [0.0, 2.762, 5.613553]]}, "structure_after_relaxing_A": {"symbols": ["O", "O", "O", "O", "O", "O", "O", "O", "O", "O", "O", "O", "Ge", "Ge", "Ge", "Ge", "Sr", "Sr", "Sr", "Sr"], "cell": [[5.524, 0.0, 0.0], [0.0, 5.524, 0.0], [0.0, 0.0, 7.460785]], "positions": [[1.381008, 1.380993, 7.370577], [4.143008, 1.381007, 0.090207], [1.380992, 4.142993, 7.370577], [4.142992, 4.143007, 0.090207], [0.1378, -4e-06, 1.865196], [2.6242, 2.761996, 1.865196], [1.381008, 1.380993, 3.8206], [4.143008, 1.381007, 3.640185], [1.380992, 4.142993, 3.8206], [4.142992, 4.143007, 3.640185], [5.3862, 4e-06, 5.595589], [2.8998, 2.762004, 5.595589], [0.0, -0.0, -0.0], [2.762, 2.762, -0.0], [0.0, -0.0, 3.730392], [2.762, 2.762, 3.730392], [2.754228, 5e-06, 1.865196], [0.007772, 2.762005, 1.865196], [2.769772, -5e-06, 5.595589], [-0.007772, 2.761995, 5.595589]]}}], "superlattice": {"thicknesses_A": {"AgTaO₃": 21.7, "SrGeO₃": 24.2}, "atoms_held": [1, 3, 6, 8, 11, 14, 17, 20, 23, 26, 29, 31, 34, 36, 39, 42, 45, 48, 51, 53, 56, 59, 63, 66, 70, 73, 76, 79, 82, 85, 89, 92, 95, 98, 102, 105, 108, 111, 115, 118], "structure_before_relaxing_A": {"symbols": ["O", "O", "O", "O", "O", "O", "O", "O", "O", "O", "O", "O", "O", "O", "O", "O", "O", "O", "O", "O", "O", "O", "O", "O", "O", "O", "O", "O", "O", "O", "O", "O", "O", "Ta", "Ta", "Ta", "Ta", "Ta", "Ta", "Ta", "Ta", "Ta", "Ta", "Ta", "Ag", "Ag", "Ag", "Ag", "Ag", "Ag", "Ag", "Ag", "Ag", "Ag", "Ag", "O", "O", "O", "O", "O", "O", "O", "O", "O", "O", "O", "O", "O", "O", "O", "O", "O", "O", "O", "O", "O", "O", "O", "O", "O", "O", "O", "O", "O", "O", "O", "O", "O", "O", "O", "O", "O", "O", "O", "Ge", "Ge", "Ge", "Ge", "Ge", "Ge", "Ge", "Ge", "Ge", "Ge", "Ge", "Ge", "Ge", "Sr", "Sr", "Sr", "Sr", "Sr", "Sr", "Sr", "Sr", "Sr", "Sr", "Sr", "Sr", "Sr"], "cell": [[5.524, 0.0, 0.0], [0.0, 5.524, 0.0], [0.0, 0.376582, 45.940291]], "positions": [[1.178247, 1.959105, 45.740324], [1.178247, 1.719462, 7.688302], [1.178247, 1.856401, 15.576571], [3.940247, 1.316416, 8.088236], [3.940247, 1.453355, 15.976505], [1.583753, 4.721105, 45.740324], [1.583753, 4.481462, 7.688302], [1.583753, 4.618401, 15.576571], [4.345753, 4.078416, 8.088236], [4.345753, 4.215355, 15.976505], [0.27963, 0.034235, 1.972067], [0.27963, 0.171174, 9.860336], [0.27963, 0.308113, 17.748605], [2.48237, 2.796235, 1.972067], [2.48237, 2.933174, 9.860336], [2.48237, 3.070113, 17.748605], [1.583753, 1.247947, 4.144102], [1.583753, 1.384886, 12.032371], [1.583753, 1.521825, 19.92064], [4.345753, 1.650993, 3.744168], [4.345753, 1.787932, 11.632437], [4.345753, 1.924871, 19.520706], [1.178247, 4.009947, 4.144102], [1.178247, 4.146886, 12.032371], [1.178247, 4.283825, 19.92064], [3.940247, 4.412993, 3.744168], [3.940247, 4.549932, 11.632437], [3.940247, 4.686871, 19.520706], [5.24437, 0.102704, 5.916202], [5.24437, 0.239643, 13.804471], [3.04163, 2.864704, 5.916202], [3.04163, 3.001643, 13.804471], [3.04163, 3.138582, 21.69274], [0.0, -0.0, -0.0], [0.0, 0.136939, 7.888269], [0.0, 0.273878, 15.776538], [2.762, 2.898939, 7.888269], [2.762, 3.035878, 15.776538], [0.0, 0.06847, 3.944135], [0.0, 0.205409, 11.832404], [0.0, 0.342348, 19.720673], [2.762, 2.83047, 3.944135], [2.762, 2.967409, 11.832404], [2.762, 3.104348, 19.720673], [2.748372, 0.034235, 1.972067], [2.748372, 0.171174, 9.860336], [2.748372, 0.308113, 17.748605], [0.013628, 2.796235, 1.972067], [0.013628, 2.933174, 9.860336], [0.013628, 3.070113, 17.748605], [2.775628, 0.102704, 5.916202], [2.775628, 0.239643, 13.804471], [5.510372, 2.864704, 5.916202], [5.510372, 3.001643, 13.804471], [5.510372, 3.138582, 21.69274], [1.381008, 1.757575, 23.467728], [1.381008, 1.757575, 30.928513], [1.381008, 1.757575, 38.389298], [4.143008, 1.757589, 23.648143], [4.143008, 1.757589, 31.108928], [4.143008, 1.757589, 38.569713], [4.143008, 1.381007, 0.090207], [1.380992, 4.519575, 23.467728], [1.380992, 4.519575, 30.928513], [1.380992, 4.519575, 38.389298], [4.142992, 4.519589, 23.648143], [4.142992, 4.519589, 31.108928], [4.142992, 4.519589, 38.569713], [4.142992, 4.143007, 0.090207], [0.1378, 0.376578, 25.423132], [0.1378, 0.376578, 32.883917], [0.1378, 0.376578, 40.344702], [2.6242, 3.138578, 25.423132], [2.6242, 3.138578, 32.883917], [2.6242, 3.138578, 40.344702], [1.381008, 1.757575, 27.378536], [1.381008, 1.757575, 34.839321], [1.381008, 1.757575, 42.300106], [4.143008, 1.757589, 27.198121], [4.143008, 1.757589, 34.658906], [4.143008, 1.757589, 42.119691], [1.380992, 4.519575, 27.378536], [1.380992, 4.519575, 34.839321], [1.380992, 4.519575, 42.300106], [4.142992, 4.519589, 27.198121], [4.142992, 4.519589, 34.658906], [4.142992, 4.519589, 42.119691], [5.3862, 0.376586, 21.69274], [5.3862, 0.376586, 29.153525], [5.3862, 0.376586, 36.61431], [5.3862, 0.376586, 44.075095], [2.8998, 3.138586, 29.153525], [2.8998, 3.138586, 36.61431], [2.8998, 3.138586, 44.075095], [0.0, 0.376582, 23.557936], [0.0, 0.376582, 31.018721], [0.0, 0.376582, 38.479506], [2.762, 3.138582, 23.557936], [2.762, 3.138582, 31.018721], [2.762, 3.138582, 38.479506], [2.762, 2.762, 0.0], [0.0, 0.376582, 27.288328], [0.0, 0.376582, 34.749113], [0.0, 0.376582, 42.209898], [2.762, 3.138582, 27.288328], [2.762, 3.138582, 34.749113], [2.762, 3.138582, 42.209898], [2.754228, 0.376587, 25.423132], [2.754228, 0.376587, 32.883917], [2.754228, 0.376587, 40.344702], [0.007772, 3.138587, 25.423132], [0.007772, 3.138587, 32.883917], [0.007772, 3.138587, 40.344702], [2.769772, 0.376577, 21.69274], [2.769772, 0.376577, 29.153525], [2.769772, 0.376577, 36.61431], [2.769772, 0.376577, 44.075095], [5.516228, 3.138577, 29.153525], [5.516228, 3.138577, 36.61431], [5.516228, 3.138577, 44.075095]]}, "structure_after_relaxing_A": {"symbols": ["O", "O", "O", "O", "O", "O", "O", "O", "O", "O", "O", "O", "O", "O", "O", "O", "O", "O", "O", "O", "O", "O", "O", "O", "O", "O", "O", "O", "O", "O", "O", "O", "O", "Ta", "Ta", "Ta", "Ta", "Ta", "Ta", "Ta", "Ta", "Ta", "Ta", "Ta", "Ag", "Ag", "Ag", "Ag", "Ag", "Ag", "Ag", "Ag", "Ag", "Ag", "Ag", "O", "O", "O", "O", "O", "O", "O", "O", "O", "O", "O", "O", "O", "O", "O", "O", "O", "O", "O", "O", "O", "O", "O", "O", "O", "O", "O", "O", "O", "O", "O", "O", "O", "O", "O", "O", "O", "O", "O", "Ge", "Ge", "Ge", "Ge", "Ge", "Ge", "Ge", "Ge", "Ge", "Ge", "Ge", "Ge", "Ge", "Sr", "Sr", "Sr", "Sr", "Sr", "Sr", "Sr", "Sr", "Sr", "Sr", "Sr", "Sr", "Sr"], "cell": [[5.524, 0.0, 0.0], [0.0, 5.524, 0.0], [0.0, 0.376582, 45.940291]], "positions": [[1.391864, 1.801039, 45.81037], [1.178247, 1.719462, 7.688302], [1.171536, 1.869996, 15.610947], [3.940247, 1.316416, 8.088236], [3.930467, 1.447334, 15.976982], [1.405137, 4.507247, 45.810687], [1.583753, 4.481462, 7.688302], [1.59329, 4.630874, 15.573804], [4.345753, 4.078416, 8.088236], [4.364433, 4.203877, 15.952613], [0.249813, 0.008556, 2.018726], [0.27963, 0.171174, 9.860336], [0.239332, 0.279054, 17.750553], [2.533514, 2.765654, 1.939401], [2.48237, 2.933174, 9.860336], [2.524275, 3.135285, 17.749717], [1.590069, 1.237823, 4.13348], [1.583753, 1.384886, 12.032371], [1.631204, 1.511379, 19.829105], [4.366495, 1.655135, 3.761364], [4.345753, 1.787932, 11.632437], [4.371719, 1.958337, 19.559692], [1.169997, 3.994275, 4.128665], [1.178247, 4.146886, 12.032371], [1.207608, 4.316749, 19.929935], [3.928964, 4.42814, 3.756176], [3.940247, 4.549932, 11.632437], [3.910792, 4.755456, 19.638644], [5.232352, 0.092, 5.933895], [5.24437, 0.239643, 13.804471], [3.02742, 2.860056, 5.906902], [3.04163, 3.001643, 13.804471], [2.949765, 3.094374, 21.685877], [0.011519, 0.010949, 0.120701], [0.0, 0.136939, 7.888269], [0.006945, 0.271235, 15.772185], [2.762, 2.898939, 7.888269], [2.774801, 3.037199, 15.774731], [0.023792, 0.075145, 4.002801], [0.0, 0.205409, 11.832404], [0.013395, 0.336813, 19.726068], [2.787116, 2.845803, 3.889858], [2.762, 2.967409, 11.832404], [2.770201, 3.0968, 19.724085], [2.791365, 0.071919, 1.92568], [2.748372, 0.171174, 9.860336], [2.752566, 0.301784, 17.737129], [0.004748, 2.811178, 1.922288], [0.013628, 2.933174, 9.860336], [0.026635, 3.074363, 17.762534], [2.762343, 0.106217, 5.911956], [2.775628, 0.239643, 13.804471], [5.501821, 2.859141, 5.909705], [5.510372, 3.001643, 13.804471], [5.533655, 3.114693, 21.848784], [1.399523, 1.731519, 23.492203], [1.381008, 1.757575, 30.928513], [1.380621, 1.758691, 38.386838], [4.110759, 1.711356, 23.703793], [4.143008, 1.757589, 31.108928], [4.143882, 1.760605, 38.571021], [4.097879, 1.405499, 0.115544], [1.386599, 4.515565, 23.448907], [1.380992, 4.519575, 30.928513], [1.379692, 4.521714, 38.386799], [4.116138, 4.533343, 23.663559], [4.142992, 4.519589, 31.108928], [4.142798, 4.524004, 38.571001], [4.116639, 4.117877, 0.115657], [0.150739, 0.344177, 25.427823], [0.1378, 0.376578, 32.883917], [0.143691, 0.381289, 40.337434], [2.613045, 3.154935, 25.428262], [2.6242, 3.138578, 32.883917], [2.618711, 3.143327, 40.343381], [1.381416, 1.752497, 27.378339], [1.381008, 1.757575, 34.839321], [1.381304, 1.765008, 42.301818], [4.144301, 1.750732, 27.189271], [4.143008, 1.757589, 34.658906], [4.142764, 1.764597, 42.110291], [1.383881, 4.5157, 27.399479], [1.380992, 4.519575, 34.839321], [1.381115, 4.526362, 42.301852], [4.147465, 4.509508, 27.207949], [4.142992, 4.519589, 34.658906], [4.141976, 4.526441, 42.110172], [5.386792, 0.428206, 21.684349], [5.382986, 0.381351, 29.156335], [5.3862, 0.376586, 36.61431], [5.391583, 0.384626, 44.035303], [2.903658, 3.127371, 29.156332], [2.8998, 3.138586, 36.61431], [2.922273, 3.146751, 44.081193], [-0.007547, 0.367809, 23.565137], [0.0, 0.376582, 31.018721], [0.000111, 0.379189, 38.471722], [2.776413, 3.114209, 23.565788], [2.762, 3.138582, 31.018721], [2.760875, 3.141278, 38.4787], [2.739249, 2.776031, 0.075747], [-0.000246, 0.368421, 27.290302], [0.0, 0.376582, 34.749113], [-0.006268, 0.38359, 42.18666], [2.761711, 3.132687, 27.290383], [2.762, 3.138582, 34.749113], [2.763617, 3.145695, 42.2165], [2.746399, 0.360291, 25.454469], [2.754228, 0.376587, 32.883917], [2.752457, 0.381564, 40.334468], [0.009143, 3.13146, 25.394503], [0.007772, 3.138587, 32.883917], [0.008113, 3.143467, 40.334269], [2.771421, 0.334769, 21.830769], [2.770273, 0.37483, 29.156445], [2.769772, 0.376577, 36.61431], [2.770706, 0.386722, 44.045855], [5.516193, 3.134054, 29.148484], [5.516228, 3.138577, 36.61431], [5.510284, 3.148575, 44.043606]]}}, "run_times": ["r²SCAN relaxation of a strained layer in the DFT code, 4 runs (20 atoms): 21 to 57 s each on 16 vCPUs (AMD EPYC, Intel Xeon).", "r²SCAN bands and permittivity of a strained layer in the DFT code, 2 runs (20 atoms): 121 to 182 s each on 16 vCPUs (Intel Xeon).", "r²SCAN, HSE06, dielectric-dependent hybrid and spin–orbit levels of a strained layer in the DFT code, 2 runs (20 atoms): 78 to 83 s each on 16 vCPUs (AMD EPYC).", "r²SCAN relaxation of the superlattice (120 atoms): 253 s on 16 vCPUs (AMD EPYC)."]}